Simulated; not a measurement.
{"formula": "KNp2Cl8", "space_group": "P-1", "property": "plasma frequency and Fermi velocity", "method": {"name": "r²SCAN+U (U = 1 eV on Np)", "program": "The DFT code and BoltzTraP2 26.3.1", "known_error": "In our tests on 28 metals, its plasma frequencies missed the measured ones by 13% in the median and were mostly too high, most of all in the magnets Fe and FeSn, at 1.7 and 2.6 times the measured."}, "notes": ["BoltzTraP2 interpolated the bands from 1029 irreducible k-points. The sums over the Fermi surface are at 300 K, without spin–orbit coupling. The plasma frequency is Drude's, unscreened. All electrons are taken to have one mean free path λ, which isn't calculated. Correlations that make electrons heavier are left out.", "In reality an actinide's 5f bands are much changed by spin–orbit coupling and by correlation, which are left out, so these figures are only a rough guide wherever those bands reach the Fermi level.", "These figures depend on the U, and this method can leave a real Mott insulator metallic.", "These are the figures of the magnetic order that is given, and can change much with that order.", "The remaining notes are on the crystal's structure and ground state.", "The ground state's moments on neptunium are the spins alone, without the orbital moments that spin–orbit coupling brings. The real moments on neptunium, and their order, may be quite different, or they may vanish.", "An order of f orbitals can distort a crystal far more here than it really does.", "r²SCAN+U can choose the wrong magnetic order, or give one to a crystal that really has none."], "caution": "Some of these results are doubtful; see the notes after them.", "structure": {"cell": {"a": 5.465, "b": 7.281, "c": 7.881, "alpha": 111.86, "beta": 93.87, "gamma": 97.01}, "sites": [["K", "1a", 0, 0, 0], ["Np", "2i", 0.4895, 0.6731, 0.3152], ["Cl", "2i", 0.0092, 0.7065, 0.224], ["Cl", "2i", 0.2214, 0.3808, 0.4107], ["Cl", "2i", 0.3585, 0.9344, 0.646], ["Cl", "2i", 0.4696, 0.6964, 0.9542]], "relaxed_in": "r²SCAN+U (U = 1 eV on Np)", "starting_structure": "a calculated one from the Alexandria database"}, "values": {"plasma_frequency_eV": 0.38, "rms_fermi_velocity_1e5_m_per_s": 0.63, "resistivity_times_mean_free_path_1e-16_ohm_m2": 227, "lowest_plasma_frequency_eV": 0.15, "highest_plasma_frequency_eV": 0.62, "resistivity_times_mean_free_path_along_best_axis_1e-16_ohm_m2": 90.0, "resistivity_times_mean_free_path_along_worst_axis_1e-16_ohm_m2": null, "spin_polarisation_of_current_percent": 100}, "ground_state": {"method": "r²SCAN+U", "program": "dft", "energy_above_hull_meV_per_atom": 27, "magnetic_order": "ferromagnetic", "kind_of_order_is_decided_in_this_method": false}, "notes_on_the_results": {"notes": ["The plasma frequency is 0.62 eV at 4° from b, 0.17 at 23° from [10−1] and 0.15 at 22° from [111], with a root mean square of 0.38.", "The resistivity times λ is 90.0 × 10⁻¹⁶ Ω m² at 2° from b, 879 at 19° from [10−1] and 1100 at 22° from [111], with a harmonic mean of 227. A product of over 999 isn't given as a value, since it is only rough, and the k-mesh's noise can make it far too low.", "The mean plasma frequency is 0.38 eV for the majority spin and 0.00 eV for the minority spin, which add in squares. In these sums the two spins have 0.36 and 0.00 states per eV and atom. With one relaxation time, the current's spin polarisation is 100%, in favour of the majority spin.", "A plasma frequency under 0.2 eV may be mostly the k-mesh's noise.", "The remaining notes are on the crystal's structure and ground state.", "The crystal's relaxation began in space group C2/m with 11 atoms in the primitive cell, and didn't keep that symmetry.", "The magnetic order is undecided, since the lowest states are too close to rank with confidence.", "The ground state's Fermi level lies about 0.2 eV above a gap of about 0.6 eV, with 1 electron between them for every 11 atoms, and about 0.2 eV below a gap of about 1.5 eV, with 1 hole between them for every 11 atoms.", "The crystal comes out as a metal with its U, which suits insulators: a U favours moments, and an order of charges or orbitals that would open a gap can be missed."]}, "run_times": {"this_property": ["r²SCAN+U single point with band energies, 6 runs (11 atoms, 384 k-points, spin-polarised): from 2.0 min (bands at 151 k-points) to 6.5 min (bands at 320 k-points) on 16 vCPUs, summing to 27 min.", "BoltzTraP2, band interpolation and Boltzmann transport, 3 runs (11 atoms, 2 bands): from 2 s (151 irreducible k-points) to 5 s (1,029 irreducible k-points) on 4 vCPUs (AMD EPYC), summing to 9 s.", "Together these used 7.2 vCPU-hours."]}}